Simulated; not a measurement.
{"formula": "SrAu2Zn9", "space_group": "I4_1/amd", "property": "relaxed structure and formation energy", "method": {"name": "r²SCAN", "program": "our DFT code", "known_error": "On alloys and other crystals with few anions or none in our tests, it missed measured formation enthalpies by 0.05 eV per atom and volumes by 1.5% on average. Its competing phases and elements may have used any of our builds. Put on one zero, their energies agreed within 0.13 meV per atom in nine of ten, but about one magnetic run in fifty ended in another state."}, "notes": ["A learned potential took the relaxation's first steps, and DFT finished it. No distortion of lower symmetry was looked for, except any that an order of spins or orbitals brings, so the crystal may be unstable against one.", "The values with spin–orbit coupling rest on a further run, with no atom moved. All the others leave it out. In our tests on six compounds, our DFT code and VASP differed by 0.01 eV per atom on average in the coupling's effect on the formation energy.", "The hull is built from a list of measured and predicted phases of these elements, in the same method. Most of those were relaxed by a learned potential and then loosely by DFT, which in a few left the potential's cell as it was.", "In our tests the cohesive energies of 22 transition metals missed by 0.4 eV per atom on average, and a compound carries its elements' errors in proportion.", "The states at the Fermi level are averaged over about 0.1 eV.", "A label such as Zn1 counts that element's sites, in the structure's order.", "The formation energy is relative to fcc Sr (ferromagnetic in r²SCAN, unlike the real metal; the moments lower that metal by about 8 meV per Sr atom), fcc Au and hcp Zn.", "Our list of phases has no other structure of this formula, so none was compared."], "structure": {"origin_choice": 2, "cell": {"a": 10.757, "c": 6.929}, "sites": [["Sr", "4a", 0, 0.75, 0.125], ["Au", "8d", 0, 0, 0.5], ["Zn", "4b", 0, 0.25, 0.375], ["Zn", "32i", 0.123, 0.0404, 0.1781]], "relaxed_in": "r²SCAN", "before_relaxation": {"source": "a calculated one from the Alexandria database", "space_group": "I4_1/amd", "origin_choice": 2, "cell": {"a": 10.909, "c": 7.031}, "sites": [["Sr", "4a", 0, 0.75, 0.125], ["Au", "8d", 0, 0, 0.5], ["Zn", "4b", 0, 0.25, 0.375], ["Zn", "32i", 0.1222, 0.0411, 0.176]]}}, "values": {"formation_energy_eV_per_atom": -0.294, "energy_above_hull_meV_per_atom": 13, "cohesive_energy_eV_per_atom": 2.12, "band_gap_eV": 0.0, "states_at_fermi_level_per_eV_per_atom": 0.31, "unenhanced_sommerfeld_coefficient_mJ_per_K2_per_mol_of_atoms": 0.72, "density_g_per_cm3": 8.86, "volume_Å3_per_atom": 16.71, "magnetic_order": "none", "formation_energy_with_spin_orbit_eV_per_atom": -0.305, "band_gap_with_spin_orbit_eV": 0.0, "states_at_fermi_level_with_spin_orbit_per_eV_per_atom": 0.3, "dimensions_of_bonding": 3, "is_polar": false, "nearest_neighbours_Å": {"Zn–Zn": 2.62, "Au–Zn": 2.63, "Sr–Zn": 3.35}, "neighbours": {"Sr": "18 Zn (8 at 3.35, 8 at 3.41 and 2 at 3.46 Å) and 4 Au at 3.74 Å", "Au": "10 Zn (4 at 2.63, 4 at 2.68 and 2 at 2.83 Å) and 2 Sr at 3.74 Å", "Zn1": "4 Au at 2.83 Å, 8 Zn at 2.95 Å and 2 Sr at 3.46 Å", "Zn2": "8 Zn at 2.62 to 3.03 Å, 2 Au at 2.63 and 2.68 Å and 2 Sr at 3.35 and 3.41 Å"}, "lowest_mixture_of_other_formulas": [{"formula": "SrAu4Zn9", "space_group": "I4/mcm", "share_of_atoms": 0.46, "formation_energy_eV_per_atom": -0.346, "structure_is_by_analogy": true}, {"formula": "Sr4Zn51", "space_group": "R-3", "share_of_atoms": 0.452, "formation_energy_eV_per_atom": -0.219, "structure_is_from": "the Materials Project"}, {"formula": "SrAu2Zn2", "space_group": "I4/mmm", "share_of_atoms": 0.088, "formation_energy_eV_per_atom": -0.558, "structure_is_from": "OQMD"}], "energy_above_that_mixture_meV_per_atom": 13}, "notes_on_the_results": {"notes": ["The relaxed crystal is itself among the listed phases, one from Alexandria.", "No lower state came from starting with parallel spins."]}, "run_times": {"relaxation_and_ground_state": ["The learned potential PET-MAD, first guess at the structure, which DFT may not use (24 atoms): 12 s on 4 vCPUs (AMD EPYC).", "Our DFT code, r²SCAN single point, 5 runs (24 atoms): from 17 s (96 k-points, light settings) to 1.7 min (96 k-points, spin-polarised, light settings) on 4 vCPUs, summing to 3.8 min.", "Our DFT code, r²SCAN relaxation (24 atoms, 96 k-points, 4 steps): 62 s on 4 vCPUs (Intel Xeon Platinum 8259CL).", "Our DFT code, r²SCAN single point with band energies (24 atoms, 108 k-points, bands at 81 k-points): 3 s on one H100 GPU.", "Our DFT code, r²SCAN single point with density of states (24 atoms, 45 k-points, 360-point k-mesh for the density of states): 87 s on 4 vCPUs (Intel Xeon Platinum 8375C).", "Our DFT code, r²SCAN+SOC single point with density of states (24 atoms, 45 k-points, 360-point k-mesh for the density of states): 45 s on 16 vCPUs (AMD EPYC).", "Together these used 38 vCPU-minutes and 3 s of an H100."]}}